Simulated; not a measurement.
{"film": "amorphous In–Ga–Zn oxide (In:Ga:Zn = 1:2:1)", "defect": "an oxygen vacancy", "method": "Plane-wave PAW DFT in VASP 6.6.1, with the potentials In_d, Ga_d_GW, Zn, O and H, at 450 eV, in a periodic amorphous cell of about 72 metal atoms, made self-consistent at the one k-point (¼, ¼, ¼). Each run begins with a rough one in PBEsol, which in a charged cell gives a BRMIX warning, as it starts from neutral atoms. Every run is a single point at a structure that r²SCAN relaxed in our DFT code, in a cell that a learned potential had quenched. A defect's structure is a minimum from a search about one site. It needn't be the lowest there, nor its charge the stable one. The cell has one defect for about 100 O, and a uniform background cancels any charge. Its O are matched to the perfect film's by the least movement, which also names any vacant site, and a distance from the defect is from the nearest of that site and its H. r²SCAN and LAK are meta-GGAs, and HSE06 is a screened hybrid. A shift is a core electron's binding energy, as XPS sees it, less its element's mean in the perfect cell. An initial-state shift has no hole, and is that of the depth of r²SCAN's 1s level, for the metals too. A shift with the hole comes from the cost in total energy of taking an electron from one atom's O 1s, In 3d, Ga 2p or Zn 2p shell and out of the cell, while the valence electrons relax, without spin, and the atoms and the other core electrons are held. That cost less the 1s level's depth is set against its mean over eight O, or two atoms of that metal, drawn at random from the perfect cell, and the difference is added to the initial-state shift. A defect's cell is aligned with the perfect one on the levels of the half of the atoms that lie furthest from the defect. The atoms described are any hydroxyl's O, the nearest metal to any H on metal and, where electrons are trapped, the nearby metal or pair of metals whose spheres gain most s electrons in r²SCAN. Beside an H, those must also match the metals that hold the electrons in our DFT code. If that leaves no O or no metal, the most changed one is added, which is that within 4 Å whose 1s level the defect moves most, up or down. In, Ga and Zn count as bonded to O within 2.65, 2.35 and 2.5 Å, and to H within 2.45, 2.2 and 2.25, and H to O within 1.3.", "film's_making": "The film is modelled by 8 cubic, periodic and stoichiometric cells of 171 atoms, with no surface and no hydrogen of their own. A learned potential cooled each from a melt, at 10 K/ps from 1,900 to 700 K, at no pressure. r²SCAN relaxed the cells to zero pressure, though a cube keeps a shear stress of about 1 GPa, and aged them: it put a vacancy (neutral, and +2) or a proton at each O, or a hydride beside each metal atom, relaxed, undid that and relaxed again, and kept any form that was over 0.04 eV lower with no O–O or metal–metal bond. A wider search can still find lower ones. A sputtered or ALD film isn't made so, and its structure may differ.", "known_errors": "An initial-state shift can have the wrong sign beside a defect: in our first 450 or so defects, r²SCAN's hole added 0.4 to 1.0 eV at a hydroxyl, and took 0.3 to 1.0 eV from a metal with trapped electrons, 0.2 ± 0.1 from a hydride's metal and 0.1 ± 0.2 from an O beside a vacancy. Beside a charged defect that was alone, with no free carriers, the shifts would be roughly 0.2 eV higher for each positive charge and lower for each negative one, which can be 100% of them, and that isn't added. The few drawn atoms leave the zero of the shifts with a hole unsure by about 0.04 eV, or 8% of a shift of 0.5 eV. In five defects' cells, a cutoff of 600 eV or four k-points moved r²SCAN's shifts by at most 0.01 eV, or 2% of their mean size. Between gases, such shifts were within about 5% of those of PySCF with all electrons, though each metal had only two or three gases. No larger cell was tried, and no second code has repeated a film.", "lab_check": "Against hydroxyls' measured O 1s shifts in eight crystalline hydroxides and oxyhydroxides, r²SCAN's were 14% (0.16 eV) off on average, mostly too small, which passes our bar of 25%. LAK's and HSE06's were 12% off. In amorphous InGaZnO₄, ZnGa₂O₄ and ZnAl₂O₄, seven separations of O 1s from a metal's line, less the same in that metal's own oxide, were 92% (0.23 eV) off in r²SCAN, which misses that bar, though the sources themselves scatter by 0.1 to 0.3 eV. The shifts of metal–metal bonds in GaSe and InSe had the right sign and were 33% too small, but are too few for a test. No shift at a vacancy or a hydride was checked.", "series": "XPS shifts: oxygen vacancies in amorphous In–Ga–Zn oxide (In:Ga:Zn = 1:2:1)", "cell": {"name": "cell 8, site 122", "atoms_with_no_defect": "In18 Ga36 Zn18 O99", "side_Å": 12.93, "film's_density_g/cm³": 5.66}, "charge": "0", "metals_about_the_vacant_site_in_the_perfect_film": "InGa2", "atoms_within_4_Å_of_the_defect_or_described_below,_by_their_numbers_in_this_cell,_xyz_in_Å": "the vacant site: 0.00 0.00 0.00; Ga 34: -0.12 -1.19 -0.79; Ga 29: 1.21 0.93 -0.23; O 150: -2.01 -0.94 -0.71; O 95: 1.09 2.13 1.34; O 106: 0.54 -2.84 -0.05; O 118: 0.91 2.37 -1.40; O 149: -2.39 0.47 1.60; O 102: -0.66 -1.89 -2.50; In 12: -3.20 0.68 -0.26; O 160: -2.09 2.27 -1.15; O 158: 3.13 0.99 -0.47; O 115: 2.08 -0.71 -2.49; In 16: -1.33 2.11 2.26; O 155: -0.18 0.78 3.31; Ga 22: -0.61 2.45 -2.40; Ga 26: 1.53 1.31 2.97; Ga 32: -2.61 -1.28 2.18; O 125: -0.37 0.96 -3.50; Ga 28: -2.48 -1.26 -2.52; O 111: -1.73 -2.79 1.85", "about_this_form": ["The film doesn't go back once this defect is undone, so its changes include a lasting rearrangement."], "atoms": [{"line": "O 1s of atom 111", "is": "the most changed O within 4 Å", "neighbours_(and_how_many_O_each_metal_has)": "Ga at 1.78 Å (4 O), Ga at 1.80 Å (4 O)", "from_the_defect_Å": 3.77, "in_the_perfect_film": "Ga at 1.85 Å (4 O), Ga at 1.90 Å (5 O), Ga at 2.05 Å (5 O)", "moved_from_there_Å": 0.62, "initial-state_shift_in_r²SCAN_eV": -0.69, "of_which_the_change_from_the_perfect_film_eV": -0.64, "shift_with_the_hole_eV": {"r²SCAN": -0.52, "LAK": -0.47, "HSE06": -0.55}}, {"line": "Ga 2p of atom 34", "is": "a metal with a share of the trapped electrons", "neighbours": "O at 1.91, 1.92 and 1.93 Å; nearest metal Ga at 2.57 Å", "from_the_defect_Å": 1.44, "in_the_perfect_film": "O at 1.89, 1.89, 1.94, 1.97 and 2.05 Å; nearest metal Ga at 2.96 Å", "moved_from_there_Å": 0.96, "s_electrons_gained_in_r²SCAN": 0.12, "initial-state_shift_in_r²SCAN_eV": 0.18, "of_which_the_change_from_the_perfect_film_eV": 0.25, "shift_with_the_hole_eV": {"r²SCAN": -0.2, "LAK": -0.23, "HSE06": -0.22}}, {"line": "Ga 2p of atom 29", "is": "a metal with a share of the trapped electrons", "neighbours": "O at 1.87, 1.94 and 1.99 Å; nearest metal Ga at 2.57 Å", "from_the_defect_Å": 1.54, "in_the_perfect_film": "O at 1.83, 1.86, 1.88, 1.98 and 2.22 Å; nearest metal Ga at 2.80 Å", "moved_from_there_Å": 0.46, "s_electrons_gained_in_r²SCAN": 0.12, "initial-state_shift_in_r²SCAN_eV": 0.06, "of_which_the_change_from_the_perfect_film_eV": 0.11, "shift_with_the_hole_eV": {"r²SCAN": -0.32, "LAK": -0.34, "HSE06": -0.34}}], "other_atoms_within_4_Å": {"columns": "the atom (and its neighbours), its distance from the defect in Å, its initial-state shift in r²SCAN, and the change in that from the perfect film, in eV", "rows": ["O 150 (InGa2, was InGa2Zn) 2.33 -0.45 -0.18", "O 95 (InGa2Zn) 2.75 0.29 0.15", "O 106 (Ga3) 2.89 0.36 0.41", "O 118 (Ga2Zn) 2.89 -0.40 -0.06", "O 149 (In2Ga) 2.91 -0.06 0.17", "O 102 (InGa2) 3.20 -0.44 -0.14", "In 12 (5 O) 3.28 -0.23 -0.03", "O 160 (InGa2, was In2Ga2) 3.30 0.61 -0.06", "O 158 (Ga2Zn) 3.31 0.11 0.03", "O 115 (InGa2, was Ga3) 3.32 -0.26 -0.32", "In 16 (5 O, was 6 O) 3.36 0.59 0.58", "O 155 (InGaZn) 3.40 -0.24 0.28", "Ga 22 (4 O) 3.48 0.13 -0.12", "Ga 26 (4 O) 3.59 -0.20 0.02", "Ga 32 (4 O) 3.64 0.10 -0.12", "O 125 (InGa2) 3.65 0.16 -0.32", "Ga 28 (5 O) 3.76 -0.35 0.13"]}, "initial-state_shifts_in_r²SCAN_of_the_cell's_98_O": {"mean_change_from_the_perfect_film_of_the_12_within_4_Å_eV": -0.06, "greatest_eV": {"here": 0.67, "at_the_same_sites_in_the_perfect_film": 0.93}, "number_over_+0.8_eV": {"here": 0, "at_the_same_sites_in_the_perfect_film": 1}}, "mean_seconds_for_one_hole_on_16_vCPUs,_with_the_last_two_starting_from_r²SCAN's_orbitals": {"the start in PBEsol": 264, "r²SCAN": 424, "LAK": 446, "HSE06": 2637}, "run_times": ["r²SCAN ground state, with core levels and field gradients, in VASP, 2 runs (170 to 171 atoms): 720 to 742 s each on 16 vCPUs (Intel Xeon).", "single points with a core hole in r²SCAN, then LAK, then HSE06, in VASP, 3 runs (170 atoms): 3,584 to 3,944 s each on 16 vCPUs (AMD EPYC, Intel Xeon).", "LAK ground state, with core levels and field gradients, in VASP (170 atoms): 966 s on 16 vCPUs (Intel Xeon).", "HSE06 ground state, with core levels and field gradients, in VASP (170 atoms): 2,999 s on 16 vCPUs (Intel Xeon)."]}